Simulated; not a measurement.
{"formula": "CrPt", "space_group": "P4/mmm", "property": "magnetic ground state among collinear orders", "method": {"name": "r²SCAN", "program": "dft", "known_error": "On metals of V to Ni other than oxides and halides in our tests, it told rightly whether a magnet has a net moment or is an antiferromagnet in 82 of 96, made strong magnets' net moments 14% too large on average, and gave moments to 13 of 22 that have no magnetic order. Its competing phases and elements may have used one too. Put on one zero, their energies agreed within 0.13 meV per atom in nine of ten, but about one magnetic run in fifty ended in another state."}, "notes": ["The moments are spins alone, and a site's is that within a sphere whose radius is about 0.4 of its atom's shortest bond.", "The values with spin–orbit coupling rest on a further run, with no atom moved and the spins started along c. All the others leave it out.", "r²SCAN can give a metal moments that are too large, or that the real one lacks, and can choose the wrong order.", "r²SCAN's large moments on Cr made several metals' volumes over 5% too large in our tests."], "caution": "Some of these results are doubtful; see the notes after them.", "values": {"magnetic_order": "antiferromagnetic", "kind_of_order_is_decided_in_this_method": true, "net_moment_μB_per_formula_unit": 0.0, "site_moments_μB": {"Cr": [3.06, -3.06]}, "with_spin_orbit": {"sizes_of_spin_moments_μB": {"Cr": 3.04}}, "without_it_on_the_same_k_points": {"sizes_of_spin_moments_μB": {"Cr": 3.06}}, "list_of_orders": [{"order": "the ground state's order (spins opposed in all of the Cr–Cr pairs at 2.74 Å and none at 3.81 Å)", "energy_meV_per_magnetic_atom": -575}, {"order": "spins opposed in all of the Cr–Cr pairs at 2.74 Å and all at 3.81 Å", "energy_meV_per_magnetic_atom": -281}, {"order": "spins opposed in half of the Cr–Cr pairs at 2.74 Å and none at 3.81 Å", "energy_meV_per_magnetic_atom": -228}, {"order": "spins opposed in none of the Cr–Cr pairs at 2.74 Å and all at 3.81 Å", "energy_meV_per_magnetic_atom": -97}, {"order": "parallel spins", "energy_meV_per_magnetic_atom": 0}]}, "structure": {"cell": {"a": 2.739, "c": 3.808}, "sites": [["Cr", "1a", 0, 0, 0], ["Pt", "1d", 0.5, 0.5, 0.5]], "relaxed_in": "r²SCAN", "starting_structure": "a calculated one from the Materials Project"}, "ground_state": {"method": "r²SCAN", "program": "dft", "energy_above_hull_meV_per_atom": 0}, "notes_on_the_results": {"notes": ["By their coarse meshes of k-points, the list's energies can be several meV off.", "Learned potentials relaxed some other structures of this formula and put them higher, and DFT didn't calculate them, so one may still be lower.", "Spins are opposed in all of the Cr–Cr pairs at 2.74 Å and in none at 3.81 Å. The spins form alternating (110) layers, 1.9 Å apart.", "This is the lowest state found from 15 collinear starts. The list's distances and energies, per Cr, are from rougher runs with fewer k-points, on one structure close to the final one. With the two compared states relaxed and with the full k-points, this state lies 429 meV per Cr below parallel spins."]}}